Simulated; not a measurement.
{"formula": "Ag3Cr3TiS8", "space_group": "Cm", "property": "refractive index and optical absorption", "method": {"name": "r²SCAN by independent particles, moved to HSE06's gap, without excitons, local fields, phonons or spin–orbit coupling", "program": "dft", "known_error": "We have no test on magnets, and in our tests on 54 other crystals with direct gaps over 1.2 eV, it missed the refractive index measured below the gap by 3% on average."}, "notes": ["In a magnet one shift for all transitions is crude, and those within an ion's own shell, which colour many such crystals, are missing.", "HSE06 can open a false gap in a magnetic chalcogenide, pnictide or intermetallic compound of V, Cr, Fe, Co or Ni that is really a metal, or make a real gap far too wide: in one of our tests three times the measured one.", "The onsets share the error of HSE06's gap. In our tests on 44 magnetic insulators of 3d metals, HSE06 missed the measured gap, mostly an edge of absorption, by 0.7 eV on average, and was usually too wide.", "The remaining notes are on the crystal's structure and ground state.", "r²SCAN can choose the wrong magnetic order, or give one to a crystal that really has none."], "caution": "Some of these results are doubtful; see the notes after them.", "structure": {"cell": {"a": 12.16, "b": 6.988, "c": 7.892, "beta": 121.06}, "sites": [["Ag", "2a", 0, 0, 0], ["Ag", "2a", 0.2659, 0, 0.072], ["Ag", "2a", 0.5414, 0, 0.9842], ["Cr", "2a", 0.8933, 0, 0.5272], ["Cr", "4b", 0.1446, 0.2517, 0.5314], ["Ti", "2a", 0.4145, 0, 0.5269], ["S", "2a", 0.1245, 0, 0.7179], ["S", "2a", 0.1664, 0, 0.3454], ["S", "2a", 0.6367, 0, 0.7419], ["S", "2a", 0.6651, 0, 0.3412], ["S", "4b", 0.3753, 0.2509, 0.725], ["S", "4b", 0.413, 0.2553, 0.3257]], "relaxed_in": "r²SCAN", "starting_structure": "a calculated one from the Alexandria database"}, "values": {"refractive_index_at_long_wavelengths": 3.01, "electronic_permittivity": 9.06, "refractive_index_at_589_nm": 3.66, "refractive_index_at_589_nm_by_polarisation": {"at 25° from c": 3.61, "at 24° from b": 3.68, "at 40° from a": 3.71}, "birefringence_at_long_wavelengths": 0.16, "birefringence_at_589_nm": 0.1, "abbe_number": null, "onset_of_direct_absorption_at_1_per_μm_eV": 1.63, "onset_above_band_gap_eV": 0.09, "onset_of_direct_absorption_at_10_per_μm_eV": 2.07, "direct_absorption_at_589_nm_per_μm": 12, "efficiency_of_an_ideal_solar_cell_0.5_μm_thick_by_direct_absorption_percent": 28.5}, "ground_state": {"method": "r²SCAN", "program": "dft", "energy_above_hull_meV_per_atom": 14, "magnetic_order": "antiferromagnetic", "kind_of_order_is_decided_in_this_method": false}, "notes_on_the_results": {"notes": ["Every transition is moved up by 0.63 eV, which makes the least direct gap 1.56 eV, as in HSE06. The band gap in HSE06 is 1.54 eV, and without phonons nothing is absorbed between the two.", "The transition across r²SCAN's least direct gap is weak: its Kane energy 2|p|²/m is 0.20 eV, as a mean over polarisations. The first transition at that point whose mean Kane energy is 1 eV or more lies 1.34 eV higher.", "Some polarisation reaches 1 per μm at 1.58 eV, and at 2.01 eV all of them do, a spread of 0.43 eV. The first polarisation lies along b and the last perpendicular to the ab plane, 90° apart.", "Up to 9 eV, the mean ε₂, smoothed by 0.1 eV, has a peak of 9.9 at 3.6 eV.", "Light of 589 nm lies above the direct gap, so the index there is the real part of a complex one, which we haven't tested and which can change fast with the wavelength. The mean index rises by 0.1313 from 656 to 486 nm, for an Abbe number of 20.2, which doesn't count, since the crystal absorbs at or near those wavelengths.", "Sunlight (AM1.5G) offers 27.5 mA/cm² above the band gap of 1.54 eV, of which a film 500 nm thick on a mirror, with no reflection at its front, absorbs 25.0. With only the radiative loss of a perfect absorber with that gap, a film's efficiency would be 28.5%.", "The remaining notes are on the crystal's structure and ground state.", "The crystal's relaxation began in space group R-3m with 15 atoms in the primitive cell, and didn't keep that symmetry.", "Without a U, the gap in r²SCAN of a compound with moments on an open d shell can be several times too narrow."]}, "run_times": {"this_property": ["HSE06 single point with band energies (30 atoms, 18 k-points, bands at 7 k-points, spin-polarised): 1.9 min on 32 vCPUs (AMD EPYC).", "r²SCAN single point with independent-particle optics (30 atoms, 96 k-points, 24-point k-mesh for the optics, 311 bands, k·p interpolation between the k-points, spin-polarised): 3.6 min on 16 vCPUs (AMD EPYC).", "r²SCAN single point with independent-particle optics (30 atoms, 96 k-points, 1 k-point for the optics, 82 empty bands, spin-polarised): 3.0 min on 16 vCPUs (AMD EPYC).", "Together these used 2.8 vCPU-hours."]}}